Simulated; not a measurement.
{"formula": "Ni3AlSi2", "space_group": "P-3m1", "property": "relaxed structure and formation energy", "method": {"name": "r²SCAN", "program": "dft", "known_error": "On alloys and other crystals with few anions or none in our tests, it missed measured formation enthalpies by 0.05 eV per atom and volumes by 1.5% on average. Its competing phases and elements may have used any of our builds. Put on one zero, their energies agreed within 0.13 meV per atom in nine of ten, but about one magnetic run in fifty ended in another state."}, "notes": ["A learned potential took the relaxation's first steps, and DFT finished it. No distortion of lower symmetry was looked for, except any that an order of spins or orbitals brings, so the crystal may be unstable against one.", "The hull is built from a list of measured and predicted phases of these elements, in the same method. Most of those were relaxed by a learned potential and then loosely by DFT, which in a few left the potential's cell as it was.", "In our tests the cohesive energies of 22 transition metals missed by 0.4 eV per atom on average, and a compound carries its elements' errors in proportion.", "The states at the Fermi level are averaged over about 0.1 eV.", "A label such as Ni1 counts that element's sites, in the structure's order.", "The formation energy is relative to ferromagnetic fcc Ni, fcc Al and diamond Si.", "Our list of phases has no other structure of this formula, so none was compared."], "values": {"formation_energy_eV_per_atom": -0.46, "energy_above_hull_meV_per_atom": 88, "cohesive_energy_eV_per_atom": 4.94, "band_gap_eV": 0.0, "states_at_fermi_level_per_eV_per_atom": 0.22, "unenhanced_sommerfeld_coefficient_mJ_per_K2_per_mol_of_atoms": 0.52, "density_g_per_cm3": 6.47, "volume_Å3_per_atom": 11.08, "magnetic_order": "none", "dimensions_of_bonding": 3, "is_polar": false, "nearest_neighbours_Å": {"Ni–Si": 2.36, "Ni–Al": 2.44}, "neighbours": {"Ni1": "2 Al at 2.44 Å, 6 Si at 2.46 Å and 6 Ni at 2.72 Å", "Ni2": "5 Si (3 at 2.36, 1 at 2.38 and 1 at 2.51 Å), 3 Al at 2.48 Å and 3 Ni at 2.72 Å", "Al": "8 Ni (2 at 2.44 and 6 at 2.48 Å) and 6 Si at 2.76 Å", "Si": "8 Ni at 2.36 to 2.51 Å and 3 Al at 2.76 Å"}, "shortest_distances_of_other_pairs_Å": {"Si–Si": 2.91, "Al–Al": 3.96}, "lowest_mixture_of_other_formulas": [{"formula": "Ni2AlSi", "space_group": "P6_3/mmc", "share_of_atoms": 0.667, "formation_energy_eV_per_atom": -0.584, "structure_is_from": "Alexandria"}, {"formula": "NiSi", "space_group": "Pnma", "share_of_atoms": 0.333, "formation_energy_eV_per_atom": -0.475, "structure_is_from": "the Materials Project"}], "energy_above_that_mixture_meV_per_atom": 88}, "structure": {"cell": {"a": 3.964, "c": 4.887}, "sites": [["Ni", "1a", 0, 0, 0], ["Ni", "2d", "1/3", "2/3", 0.3023], ["Al", "1b", 0, 0, 0.5], ["Si", "2d", "1/3", "2/3", 0.8156]], "relaxed_in": "r²SCAN", "before_relaxation": {"source": "a calculated one from the Alexandria database", "space_group": "P-3m1", "cell": {"a": 4, "c": 4.962}, "sites": [["Ni", "1a", 0, 0, 0], ["Ni", "2d", "1/3", "2/3", 0.3], ["Al", "1b", 0, 0, 0.5], ["Si", "2d", "1/3", "2/3", 0.8126]]}}, "notes_on_the_results": {"notes": ["No lower state came from starting with parallel spins."]}, "run_times": {"relaxation_and_ground_state": ["The learned potential PET-OMat, first guess at the structure, which DFT may not use (6 atoms): 8 s on 4 vCPUs (AMD EPYC).", "r²SCAN single point, 5 runs (6 atoms): from 5 s (144 k-points, spin-polarised) to 13 s (1,470 k-points) on 4 vCPUs, summing to 47 s.", "r²SCAN relaxation (6 atoms, 800 k-points, 6 steps): 10 s on 4 vCPUs (AMD EPYC).", "r²SCAN relaxation (6 atoms, 1,470 k-points, 4 steps): 7 s on 16 vCPUs (AMD EPYC).", "r²SCAN single point with band energies (6 atoms, 800 k-points, bands at 394 k-points): 10 s on 4 vCPUs (AMD EPYC).", "Together these used 6.9 vCPU-minutes."]}}